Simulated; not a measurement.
{"formula": "Na2SO4", "space_group": "Fddd", "property": "the electronic and static permittivities, Born charges and optical vibrations at Γ", "method": {"name": "the dielectric response, starting from the crystal as relaxed in r²SCAN+rVV10", "program": "our DFT code", "run_in": "r²SCAN+rVV10", "as_run": ["Our DFT code calculated the response to a field by perturbation theory in r²SCAN, and the vibrations at Γ from displacements in r²SCAN+rVV10, for the relaxed crystal."], "by_quantity": ["birefringence: r²SCAN, of the electrons alone, at long wavelengths; in size", "electronic permittivity: r²SCAN", "refractive index: r²SCAN, of the electrons alone, at long wavelengths"], "in_general": "Perturbation theory gives the electronic permittivity and, except in most magnets, the Born charges. Where it can't take the ground state's functional, another stands in. Harmonic vibrations give the ions' part. Against measurements, r²SCAN's electronic permittivity was typically 5% off (HSE06's 2%), at worst 31% high or 66% low, and the top frequency 3%. Across 120 crystals, r²SCAN's static permittivity was typically 4% off below 20, and 21% above. Our DFT code gives the electrons' response and force constants. A repeat uses VASP. Our own scripts take slopes where runs give only forces or Berry phases, impose symmetry and sum rules, find the modes, and apply Gonze and Lee's formulas."}, "notes": ["Our DFT code calculated the response to a field by perturbation theory in r²SCAN, and the vibrations at Γ from displacements in r²SCAN+rVV10, for the relaxed crystal."], "structure": {"origin_choice": 2, "cell": {"a": 5.823, "b": 9.641, "c": 12.211}, "sites": [["Na", "16f", 0.125, 0.4408, 0.125], ["S", "8a", 0.125, 0.125, 0.125], ["O", "32h", 0.022, 0.2841, 0.4436]], "relaxed_in": "r²SCAN+rVV10", "starting_structure": "a measured one from the Crystallography Open Database"}, "values": {"electronic_permittivity": "2.21 (in r²SCAN)", "static_permittivity": 5.1, "refractive_index": "1.486 (in r²SCAN)", "birefringence": "0.015 (in r²SCAN)", "lowest_optical_vibration_at_Γ_in_cm⁻¹": 85, "highest_vibration_at_Γ_without_the_longitudinal_shift_in_cm⁻¹": 1153, "highest_vibration_at_Γ_with_the_longitudinal_shift_in_cm⁻¹": 1204}, "notes_on_the_results": {"notes": ["Electronic permittivity ε∞, with the ions held: 2.19 along a, 2.23 along b and 2.20 along c, with a mean of 2.21. Well below the gap and above the vibrations, the mean gives a refractive index of 1.486, and the birefringence is 0.015.", "Born charges in e, as means over directions: Na +1.10, S +3.20, O −1.35 (principal values −2.07, −1.03 and −0.94).", "Static permittivity, with the ions free and the cell held: 5.13 along a, 6.20 along b and 3.94 along c, with a mean of 5.09. Of the 2.88 that the ions add to the mean, 0.78 comes from the vibration at 195 cm⁻¹ (kinetic energy 65% Na and 26% O), 0.59 from that at 148 cm⁻¹ (69% O and 28% Na) and 0.58 from that at 198 cm⁻¹ (55% O and 40% Na). The polar vibrations' mean frequency, weighted by what each adds and taken over inverse squares, is 202 cm⁻¹.", "Optical vibrations at Γ, without the longitudinal shift, run from 85 to 1153 cm⁻¹, and number 39. The lowest one's kinetic energy is 47% Na, 39% O and 14% S, and the highest one's 55% O and 45% S. With the field that a long polar wave brings, the highest frequency in any direction is 1204 cm⁻¹."]}, "run_times": {"this_calculation": ["Our DFT code, r²SCAN+rVV10 finite-difference Γ-point phonons with their ground state (14 atoms, 63 k-points): 7.9 min on 16 vCPUs (AMD EPYC).", "Our DFT code, r²SCAN DFPT permittivity and Born charges with their ground state (14 atoms, 63 k-points): 74 s on 16 vCPUs (Intel Xeon).", "Together these used 2.4 vCPU-hours."]}}